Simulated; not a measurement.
{"property": "binding of a point defect to a dislocation", "host": "AlAs", "host_structure": "zinc-blende", "dislocation": "perfect 60° dislocation", "burgers_vector": "1/2⟨110⟩, 4.02 Å long", "line": "⟨110⟩", "glide_plane": "{111}", "core": "Al core", "form": "glide set, with a 5/7 ring and a single period (rings as seen along the line)", "defect": "S in place of As", "series": ["Substitutes for As, and its vacancy, at the perfect 60° dislocation (Al core) in AlAs, by defect", "S in place of As at the dislocations of AlAs, by dislocation"], "definition": "The defect's energy in the perfect crystal less that at its best place found at the core, each over the same cell without it, so that a positive value means attraction. The defect is defined by the atoms added and removed, and may take any shape. The main value has the Fermi level at the middle of each method's own gap, and on each side the charge that HSE06 makes stable there, among those found. The cores' own bands keep their filling.", "cell": "A periodic cell of 576 atoms, 16.1 Å long along the line, has two straight dislocations of opposite sign. Each lies 20 Å from the nearest other, and the cell was strained to cancel its mean stress, except along the line. They were begun undissociated, and the cell is too small for widely split partials. The two cores are chemically unlike, and can carry opposite charges, which shifts each one's electrostatic potential. One dislocation takes the defect.", "method": "Plane-wave PAW DFT in our DFT code, at 0 K, with no vibrations or spin–orbit coupling. Every run has a cutoff of 330 eV (the middle of its fade, and below the program's default for many elements), with our DFT code's larger frozen core for As, and Gaussian smearing of 0.01 eV. r²SCAN relaxed the structures, at its own lattice. The values in HSE06 and a dielectric-dependent r²SCAN hybrid (12.1% exact exchange, which is 1/ε∞ in r²SCAN) are single points on those. Each supercell's energy follows our DFT code's search for lower electronic states, magnetic ones included. The reference is a perfect supercell of 576 atoms with the same length along the line. Forces are under 0.02 eV/Å, at the k-point (¼, ¼, ¼). Charged cells have Kumagai and Oba's correction, with r²SCAN's static permittivity (a mean of 10.3), and the two cells are aligned by the potential at the atoms farthest from the cores. A charge counts only where our own test finds its carriers bound to the defect, and not spread through the cell or along a core. A carrier that only a hybrid's own relaxation would trap is missed.", "search": "At the core the learned potential PET-MAD made 57 relaxations, from unlike sites and from random leaps. At each charge of the main search another learned potential relaxed 37 starts. DFT relaxed 27 structures: the lowest of those and some sites picked for their strain or bonding, and at other charges its own lowest and some with a bond opened. The perfect crystal was searched likewise, with 3 in DFT.", "known_errors": "This kind of calculation missed its small check against measurements. In Si, r²SCAN binds neutral O 44% and neutral B 90% more strongly than measured, and neutral Au 53% more weakly, though measurements average over sites. A weaker check of sites, mostly against images of nitride alloys, passed with 9 of 10: in eight cases in GaN, AlN and diamond (four from one experiment) r²SCAN puts the solute on the observed side of the core, as its size alone would, and in GaN it picks the dislocation that gathers more Al, but not the one that gathers more Mg. Binding energies in other hosts, and the charge levels, are unchecked. In 15 repeats, a cell with 1.8 times the atoms changed r²SCAN's binding by 0.025 eV (3%) on average, and by up to 0.08 eV (20%) for a charged dopant in GaAs. In 5, a longer line changed it by 0.016 eV (1%) on average. In 29 random cases, two searches from different seeds, one twice as wide and neither with exchanges of atoms, gave main values within 0.05 eV in 25. For a vacancy and an interstitial in SiC they differed by 0.6 and 0.7 eV (19 and 66%). In 6 cases the energy at some charge differed by over 0.1 eV, so the other charges and the levels are less sure. On 67 bindings in 14 semiconductors, r²SCAN in VASP differed by 0.024 eV (2%) on average, and at most by 0.18 eV (43%), for Cu in InP. That leaves out five in which VASP ended in another spin state, and those in which it gave no value. In 58 tests of r²SCAN, PBEsol and RPBE on small cells, these settings gave forces within 0.5% of those at 600 eV with the default cores.", "charge": {"at_the_core": 0, "in_the_perfect_crystal": 1}, "binding_energy_eV": {"r²SCAN": 0.48, "HSE06": 0.36, "dielectric-dependent r²SCAN hybrid": 0.44}, "agreement": "All find attraction. They span 0.12 eV, or 28% of their mean size.", "by_charge": {"+1": {"r²SCAN at the core": "4 Al at 2.37–2.46 Å, 0.0 μB", "r²SCAN in the perfect crystal": "4 Al at 2.47 Å, 0.0 μB", "binding_eV": {"r²SCAN": 0.31, "HSE06": 0.31}}, "0": {"r²SCAN at the core": "4 Al at 2.37–2.42 Å, 1.0 μB", "r²SCAN in the perfect crystal": "leaves electrons in a band"}, "−1": {"r²SCAN at the core": "4 Al at 2.36–2.41 Å, 0.0 μB", "r²SCAN in the perfect crystal": "leaves electrons in a band"}, "−2": {"r²SCAN at the core": "4 Al at 2.37–2.41 Å, 1.0 μB, but not stable while the clean core is neutral, so the core itself may hold these carriers", "r²SCAN in the perfect crystal": "not calculated"}, "−3": {"r²SCAN at the core": "4 Al at 2.36–2.42 Å, 0.0 μB, but not stable while the clean core is neutral, so the core itself may hold these carriers", "r²SCAN in the perfect crystal": "not calculated"}}, "charge_levels": {"about": "Transitions between the charges that count, in eV above the perfect crystal's valence edge, so with no shallow, hydrogen-like ones. HSE06 has only the charges that r²SCAN makes stable, or nearly so, in or near its gap, at the core or in the crystal. The core's are given only within the window in which the clean core stays neutral, as judged by the clean array's bands and by opening or forming a bond to trap two carriers, with like trials of one.", "r²SCAN": {"crystal's_gap": 1.81, "in_the_perfect_crystal": "none found", "window": [0.4, 1.21], "at_the_core": {"+1/0": 0.73, "0/−1": 1.16}, "binding_eV_with_the_Fermi_level_at_the_window's_ends": [0.31, 0.84]}, "HSE06": {"crystal's_gap": 2.09, "in_the_perfect_crystal": "none found", "window": [0.43, 1.48], "at_the_core": {"+1/0": 1.0, "0/−1": 1.33}, "binding_eV_with_the_Fermi_level_at_the_window's_ends": [0.31, 0.94]}}, "by_place": {"about": "r²SCAN's binding at each unlike place that it relaxed, with the charge +1 there and in the perfect crystal.", "columns": ["x from the core's middle (Å)", "y", "the clean site's volume (% over the crystal's)", "nearest atoms", "binding (eV)"], "rows": [[2.8, 3.2, -4.7, "4 Al at 2.37–2.46 Å", 0.31], [-0.5, 3.3, -5.9, "4 Al at 2.38–2.43 Å", 0.18], [3.4, -0.3, 0.9, "4 Al at 2.33–2.66 Å", 0.01], [-9.7, 9.5, 0.0, "4 Al at 2.46–2.48 Å", -0.03, "between the dislocations"], [-2.2, -0.2, 1.4, "4 Al at 2.32–2.64 Å", -0.25], [-0.4, -3.5, 15.1, "3 Al at 2.36–2.45 Å", -0.38], [-0.5, 3.5, -5.9, "4 Al at 2.34–2.42 Å", -0.67]]}, "structures_in_r²SCAN": {"about": "Of the main states. Atoms are given in Å from the guest, with z along the line, and at the core y normal to {111}. The crystal's nearest neighbours are 2.46 Å apart. A Löwdin charge depends on its basis, and suits only a comparison of the two places.", "clean_core": {"period_ang": 4.02, "in_8.03_ang_of_line": {"rings_of_3_4_5_or_7_atoms": {"5": 2, "7": 6}, "atoms_without_their_four_usual_neighbours": {"Al bonded to 1 Al and 2 As": 2, "Al bonded to 1 Al and 3 As": 2}}, "shortest_and_longest_bonds_ang": {"Al–As": [2.38, 2.64], "Al–Al": [2.53, 2.53]}, "least_and_greatest_bond_angle_deg": [92, 141]}, "at_the_core": {"ang_from_the_core's_middle": 3.4, "side": "the extra half-plane's (compressed)", "clean_site's_Voronoi_volume_percent_over_the_crystal's": -5.9, "clean_site's_neighbours": {"Al": 4}, "electron's_potential_energy_at_the_clean_site_over_the_far_atoms'_eV": -0.11, "nearest_atoms": "4 Al at 2.37–2.42 Å", "ang_off_its_site": 0.24, "host_atoms_that_moved_over_0.3_bonds": 1, "Lowdin_charge_e": -0.22, "moment_added_to_the_cell_muB": 1.0, "guest's_Hirshfeld_moment_muB": 0.04, "atoms": ["S 0.00 0.00 0.00", "Al 2.27 0.67 -0.21", "Al -1.08 0.65 -2.01", "Al -1.12 0.63 2.01", "Al 0.46 -2.37 -0.03", "As -3.21 -0.43 -1.79", "As 3.29 -0.26 1.73", "Al 0.31 -2.41 -2.83", "As -1.14 3.03 2.00", "As 2.26 3.05 -0.18", "As -1.15 3.04 -2.00", "Al 2.66 -2.60 1.31", "As -3.26 -0.40 2.18", "As 0.05 -0.20 3.94", "As -1.57 -3.61 0.51", "As 3.29 -0.28 -2.23", "As 0.06 -0.25 -3.98", "Al -2.83 -2.89 -1.53", "Al 1.15 3.81 1.87"]}, "in_the_perfect_crystal": {"nearest_atoms": "4 Al at 2.47 Å", "ang_off_its_site": 0.0, "host_atoms_that_moved_over_0.3_bonds": 0, "Lowdin_charge_e": -0.24, "moment_added_to_the_cell_muB": 0.0, "charge_correction_eV": 0.08, "atoms": ["S 0.00 0.00 0.00", "Al 2.33 0.82 0.00", "Al 0.00 -2.47 0.00", "Al -1.16 0.82 2.02", "Al -1.16 0.82 -2.02", "As -1.15 3.27 -1.99", "As -3.46 -0.01 1.99", "As -1.15 3.27 1.99", "As 1.16 -3.25 -2.00", "As -3.46 -0.01 -1.99", "As 3.45 -0.01 2.00", "As 1.16 -3.25 2.01", "As 3.45 -0.01 -2.01", "As -2.31 -3.25 0.00", "As 2.30 3.27 0.00", "As 0.01 -0.01 -4.00", "As 0.01 -0.01 4.00"]}}, "run_times": ["r²SCAN relaxation of the host alone in the dipole's cell, with a search for lower electronic states, in our DFT code (576 atoms): 31 s on one H100.", "a search of a defect's sites and shapes, with the learned potential PET-MAD, 2 runs (576 atoms): 236 to 331 s each on 16 vCPUs (AMD EPYC, AMD EPYC 9755).", "r²SCAN relaxation of the defect in the dipole's cell, with a search for lower electronic states, in our DFT code, 27 runs (576 atoms): 29 to 108 s each on one H100.", "relaxations with a learned potential, and not DFT, 8 runs (576 atoms): 2 to 10 s each on one shared H100.", "r²SCAN relaxation of the host after the guest has left, in the dipole's cell, with a search for lower electronic states, in our DFT code, 6 runs (576 atoms): 34 to 40 s each on one H100.", "HSE06 single point of the defect in the dipole's cell, with a search for lower electronic states, in our DFT code, 5 runs (576 atoms): 51 to 62 s each on one H100.", "HSE06 single point of the host alone in the dipole's cell, with a search for lower electronic states, in our DFT code (576 atoms): 49 s on one H100.", "r²SCAN relaxation of carriers that the clean core traps, in the dipole's cell, with a search for lower electronic states, in our DFT code, 6 runs (576 atoms): 59 to 169 s each on one H100.", "HSE06 single point of carriers that the clean core traps, in the dipole's cell, with a search for lower electronic states, in our DFT code, 3 runs (576 atoms): 52 to 53 s each on one H100.", "dielectric-dependent r²SCAN hybrid single point of the defect in the dipole's cell, with a search for lower electronic states, in our DFT code (576 atoms): 72 s on one H100.", "dielectric-dependent r²SCAN hybrid single point of the host alone in the dipole's cell, with a search for lower electronic states, in our DFT code (576 atoms): 70 s on one H100.", "r²SCAN relaxation of the host alone in the perfect supercell, with a search for lower electronic states, in our DFT code (576 atoms): 24 s on one H100.", "r²SCAN relaxation of the defect in the perfect supercell, with a search for lower electronic states, in our DFT code, 3 runs (576 atoms): 27 to 58 s each on one H100.", "HSE06 single point of the defect in the perfect supercell, with a search for lower electronic states, in our DFT code (576 atoms): 49 s on one H100.", "HSE06 single point of the host alone in the perfect supercell, with a search for lower electronic states, in our DFT code (576 atoms): 50 s on one H100.", "dielectric-dependent r²SCAN hybrid single point of the defect in the perfect supercell, with a search for lower electronic states, in our DFT code (576 atoms): 69 s on one H100.", "dielectric-dependent r²SCAN hybrid single point of the host alone in the perfect supercell, with a search for lower electronic states, in our DFT code (576 atoms): 72 s on one H100."]}